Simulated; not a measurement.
{"formula": "Ba3Lu4O9", "space_group": "R3", "property": "point defect", "of": {"defect": "Cl on O's site", "site": ["O", "9b", 0.1134, 0.7646, 0.4683]}, "method": {"name": "HSE06 supercell at one k-point, with the atoms relaxed from where r²SCAN left them after a search in PBEsol, and corrected for its size, with r²SCAN's changes of energy in a larger supercell of 176 atoms", "program": "VASP 6.6.1, with our DFT code for the band gap and the permittivities, and pydefect 0.10.1 for the correction", "known_error": "Twenty donors' levels were 0.13 eV from measured ones on average, but the eight deeper than 0.1 eV were 0.3 off and the worst 1.2; those tests had no larger supercell and no relaxation in the hybrid."}, "notes": ["Only the nearest neighbours are listed, so longer bonds may be left out. An element's sites are numbered in the order in which the structure lists them.", "The remaining notes are on the crystal's structure and ground state.", "The gap in r²SCAN is typically 20 to 30% too narrow, by our tests."], "caution": "Some of these results are doubtful; see the notes after them.", "structure": {"cell": {"a": 5.999, "c": 24.866}, "sites": [["Ba", "3a", 0, 0, 0], ["Ba", "3a", 0, 0, 0.1617], ["Ba", "3a", 0, 0, 0.5829], ["Lu", "3a", 0, 0, 0.2987], ["Lu", "3a", 0, 0, 0.4233], ["Lu", "3a", 0, 0, 0.7373], ["Lu", "3a", 0, 0, 0.8623], ["O", "9b", 0.0009, 0.5412, 0.5808], ["O", "9b", 0.0137, 0.443, 0.0247], ["O", "9b", 0.1134, 0.7646, 0.4683]], "relaxed_in": "r²SCAN", "starting_structure": "a calculated one from the Materials Project"}, "values": {"host_band_gap_eV": 5.09, "stable_charges": [1, 0], "further_charges_may_be_stable": true, "transition_levels": [{"charges": "+1/0", "above_valence_band_eV": 4.34, "below_conduction_band_eV": 0.75}], "capture_of_a_carrier": {"charge_before": 0, "captures": "hole", "zero_phonon_line_eV": 4.34, "relaxation_energy_eV": 0.81, "mean_phonon_energy_meV": 42, "huang_rhys_factor": 19.6, "classical_barrier_to_nonradiative_capture_eV": 3.82, "emission_peak_if_radiative_eV": 3.53, "emission_width_at_300_K_eV": 0.53}}, "ground_state": {"method": "r²SCAN", "program": "our DFT code", "energy_above_hull_meV_per_atom": 0, "magnetic_order": "none"}, "notes_on_the_results": {"notes": ["Charges from +1 to −1 were calculated, in a supercell of 64 atoms whose images lie 10.8 Å apart. There, at one mean-value k-point, away from Γ, VASP relaxed 40 defect structures with PBEsol, and then, with r²SCAN, the best at each charge that the defect held. A relaxation stops, often at its first step in the second functional, once it is predicted to gain under 4 meV more in the first or 8 meV in the second, and that gain is counted. One that runs out of steps may have up to 50 meV left. The size correction (after Kumagai and Oba) uses a static permittivity of 19 to 45 by axis. Each of three sites of O had its own search through the charges. The numbers here are for the site O3, on which the defect costs least in PBEsol at a charge of +1.", "VASP then relaxed the perfect cell and three of the defect's structures in HSE06, on the same lattice. The perfect cell's atoms moved by up to 0.03 Å, which gained 0.03 eV, and the defect's structures were given the same moves beforehand. The valence-band top is the perfect cell's highest level, moved by r²SCAN's step from its k-point to the true top. The gap of 5.09 eV is HSE06's by our DFT code on r²SCAN's structure, plus the 0.10 eV by which relaxing widened it at the cell's k-point.", "With r²SCAN, VASP also relaxed the states that are stable or nearly so in a larger supercell, of 176 atoms whose images lie 15.0 Å apart, and corrected them likewise. That changed their energies by +0.06 eV at +1. HSE06 wasn't run in that cell, and its energies at those charges are given the same changes.", "As the Fermi level rises through the gap, the defect's charge goes from +1 to 0. (+1/0) lies 4.34 eV above the valence-band top and 0.75 eV below the conduction-band bottom. No negative state was found to be stable in the gap.", "Counting from the valence-band top, the study from r²SCAN's energies, in HSE06's gap of 4.99 eV on r²SCAN's structure, has (+1/0) not settled.", "At a charge of +1, it has 3 Lu at 2.53 to 3.03 Å, 3 O at 2.95 to 3.06 Å and 3 Ba at 2.96 to 3.33 Å, where O had 3 Lu at 2.16 to 2.33 Å, 2 Ba at 2.70 to 3.46 Å and 3 O at 2.85 to 3.21 Å, and lies 0.7 Å off the site. At a charge of 0, with one unpaired electron and 53% of the atoms' spin on two Ba, it has 3 Lu at 2.53 to 3.09 Å, 2 O at 2.96 Å and 3 Ba at 3.01 to 3.23 Å, where O had 3 Lu at 2.16 to 2.33 Å, 1 Ba at 2.70 Å and 1 O at 3.02 Å, and lies 0.8 Å off the site.", "At a charge of −1 the run of a structure that isn't among the stable ones in r²SCAN didn't finish soundly, and is left out.", "The defect's own relaxation in HSE06 gained 0.02 eV at +1 and 0.03 eV at 0. At a charge of 0 the hybrid started from a structure that may spread the electron too far in so polar a crystal, so its level may be deeper.", "At a charge of 0 the defect can capture a hole from the valence-band top, which frees 4.34 eV. The atoms then move, by 3.8 amu^½ Å in mass-weighted distance, and give 0.81 eV to phonons, so the emission peaks at 3.53 eV. Of that relaxation, 0.35 eV is the correction for the cell's size, mostly for the ions' polarisation beyond it. The motion and its forces are only those within the cell. By the forces that set off that motion, the phonons' mean energy is 42 meV, and so the Huang–Rhys factor is 20. That makes the band 0.43 eV wide at half its height in the cold, and 0.53 eV at 300 K. The two states' parabolas cross 3.8 eV up, which is the classical barrier to capture without light. Any error in HSE06's gap passes into these energies. Stiff modes rule the phonons' mean energy, so the Huang–Rhys factor is a lower bound. In our one test, HSE06 put the emission of C in GaN 0.6 eV too low.", "The levels on the other sites are only for information, and are from r²SCAN's energies in the first supercell, counted from HSE06's valence-band top. On O2 it costs 0.04 eV more in mid-gap, and has (+1/0) not settled. On O1 it costs 0.49 eV more in mid-gap, and has (+1/0) at 4.55 eV. So a lower state on another site may have been missed.", "HSE06 often makes so wide a gap too narrow, by a few tenths of an eV or, in the widest, by over 2 eV, so levels may lie further from one edge or both than is given, and one just inside the true gap may be missed."]}, "run_times": {"this_property": ["Our DFT code, r²SCAN single point (16 atoms, 49 k-points): 20 s on 4 vCPUs (Intel Xeon Platinum 8124M).", "Our DFT code, HSE06 single point with band energies (16 atoms, 25 k-points, bands at 5 k-points): 68 s on 16 vCPUs (AMD EPYC).", "Our DFT code, r²SCAN single point with band energies (16 atoms, 81 k-points, bands at 4 k-points): 38 s on 4 vCPUs (Intel Xeon Platinum 8175M).", "Our DFT code, r²SCAN DFPT Γ-point phonons, permittivity and Born charges with their ground state (16 atoms, 49 k-points, further k-points of its own for the field's response): 44 s on 16 vCPUs (AMD EPYC).", "pydefect, finite-size charge corrections, 52 runs: 2 to 3 s each on 4 vCPUs, summing to 2.1 min.", "Its runs, timed or not, include those on the perfect crystal, and the semilocal search for the defect's structures."]}}